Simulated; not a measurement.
{"formula": "Na2CaGdF8", "space_group": "I-4m2", "property": "magnetic ordering temperature, exchange couplings and magnons", "method": {"name": "r²SCAN linear response, with a classical Monte Carlo", "program": "The DFT code and UppASD 6.0.2"}, "notes": ["The spins are turned slightly, with all the electrons free to relax, and the energy is mapped on E = −Σ J e·e over pairs of unit vectors, so a positive J favours parallel spins.", "The Curie–Weiss temperature is much rougher than an ordering temperature, and can have the wrong sign where couplings compete.", "A coupling's neighbours are the number of such pairs that an atom of its first site has, on average.", "The remaining notes are on the crystal's structure and ground state.", "Without a U, r²SCAN can turn an insulating oxide or halide with moments into a metal.", "r²SCAN can choose the wrong magnetic order in a metal."], "caution": "Some of these results are doubtful; see the notes after them.", "values": {"curie_temperature_K": 92, "mean_field_temperature_K": 111, "curie_weiss_temperature_K": 111, "model_keeps_the_order": true, "magnon_bandwidth_meV": 14, "spin_wave_stiffness_meV_Å2": 82, "exchange_stiffness_pJ_per_m": 1.2, "mean_spins_with_what_they_induce_μB": {"Gd": 6.0}, "chief_couplings": [{"pair": "Gd–Gd", "distance_Å": 5.43, "neighbours": 4, "J_meV": 4.1}, {"pair": "Gd–Gd", "distance_Å": 6.65, "neighbours": 8, "J_meV": 0.78}, {"pair": "Gd–Gd", "distance_Å": 7.67, "neighbours": 4, "J_meV": 0.3}, {"pair": "Gd–Gd", "distance_Å": 10.15, "neighbours": 16, "J_meV": 0.1}, {"pair": "Gd–Gd", "distance_Å": 10.85, "neighbours": 6, "J_meV": 0.3}]}, "structure": {"cell": {"a": 5.426, "c": 10.857}, "sites": [["Na", "2a", 0, 0, 0], ["Na", "2c", 0, 0.5, 0.25], ["Ca", "2b", 0, 0, 0.5], ["Gd", "2d", 0, 0.5, 0.75], ["F", "16j", 0.2374, 0.2551, 0.6274]], "relaxed_in": "r²SCAN", "starting_structure": "a calculated one from the Alexandria database"}, "ground_state": {"method": "r²SCAN", "program": "dft", "energy_above_hull_meV_per_atom": 60, "magnetic_order": "ferromagnetic"}, "notes_on_the_results": {"notes": ["An oxide or a halide without a gap is often a false metal, whose couplings can be far from the real crystal's.", "In this calculation it is a metal. The moment on F (0.10 μB) counts as induced, and not as a spin. Induced moments are by Hirshfeld's partitioning.", "All of one atom's couplings add up to: Gd +28.8 meV. The model fades them out between 12 and 24 Å, and each sum is of the faded ones, though the chief couplings are given whole.", "In the model this order is stable against every small turn, so no spiral, canting or other order lies lower.", "The magnons are from linear spin-wave theory without anisotropy. Their stiffness is the geometric mean of three principal values that run from 67 to 91 meV Å². The higher magnons would be broadened by the electrons' spin flips.", "The response is on a k-mesh of 600 points, with a smearing of 0.1 eV.", "A metal's distant couplings converge slowly. In our test on 142 metals of up to 16 atoms, by the force theorem, a k-mesh 1.5 times as fine, with the couplings faded out by 36 Å, changed the mean-field temperature by a median 1%. It changed those stiffnesses and magnon speeds that we would give as values by a median 3%, and one in ten by over 14%, and it reversed the order's stability against small turns in 9 of the metals.", "The remaining notes are on the crystal's structure and ground state.", "The ground state's Fermi level lies about 0.3 eV below a gap of about 5.2 eV, with 1 hole between them for every 12 atoms."]}, "run_times": {"this_property": ["r²SCAN single point (12 atoms, 5×5×5 k-mesh, spin-polarised, light settings): 23 s on 4 vCPUs (Intel Xeon).", "r²SCAN single point with exchange couplings (12 atoms, 600 k-points, spin-polarised): 14 min on 4 vCPUs (Intel Xeon).", "UppASD, classical Heisenberg Monte Carlo temperature scan with the model's ground state and spin waves (1 spin and 176 couplings per cell, supercells of some thousands of spins): 3.0 min on 2 vCPUs (AMD EPYC).", "Together these used 63 vCPU-minutes."]}}